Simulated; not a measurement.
{"material": "amorphous Al₂₅Pb₁₆Si₇Te₅₂ oxide", "family": "optical oxide films and glasses", "design": {"base": "Te", "second": "Al", "second_percent": 25, "third": "Si", "third_percent": 7, "fourth": "Pb", "fourth_percent": 16}, "nominal_atomic_percent": {"Al": 9.21, "O": 63.17, "Pb": 5.89, "Si": 2.58, "Te": 19.15}, "method": "The learned potential PET-MAD-S 1.6 cooled 6 melts of about 101 atoms (starting temperature 3300 to 3600 K) at 73 to 79 K/ps, with its pressure corrected to DFT's, to 45% of their starting temperature, and then to 300 K in a few ps. r²SCAN+rVV10 then relaxed each glass's atoms and volume at 0 K. Springs kept the hot anions from pairing. So fast a quench leaves more disorder than a real glass has, and the composition may really crystallise or unmix. VASP then calculated the cells in r²SCAN+rVV10 at one k-point, without spin. A cell counts as relaxed if no force is over 0.15 eV/Å. A learned potential proposes how the ions follow a strain or a field, and directions in which it slides are pinned. That can leave one cell's modulus a fifth too high. The moduli are Voigt's averages, an upper bound. Neighbours are counted within 1.32 times the cation's usual distance to its three nearest anions, and their means are over the cations. The mean bond length averages each kind of bond's median. The formation energy is from the elements' crystals and molecules, whose runs had their own cutoff and k-meshes, with no correction. The electrons' responses are plain r²SCAN's. The spectrum is of independent electrons on a finer mesh, with the empty bands raised by HSE06's shift. Tauc's line is fitted where α is 30,000 to 200,000 per cm, and no gap is given where it ends well below the cells' lowest transitions. The index is at 633 nm, from ε∞ in a finite field, with that spectrum's dispersion.", "check_against_measurements": {"summary": "Against measurements on dense films and bulk glasses of oxides and oxynitrides, this method's mean error, and its root-mean-square error in a change, were: density 1% low and 5% (45 cases); Young's modulus 18% low and 21% (29 cases); index 1% high and 3% (34 cases); dielectric constant κ 3% low and 37% (76 cases); Tauc gap 13% low and 23% (31 cases, and 1 with no value). Over amorphous materials of all sorts, they were 1% high and 2% for 50 bond lengths, and 1% high and 13% for 53 coordination numbers. No formation energy or thermal conductivity was compared.", "properties": {"density": {"bar": "met", "least_change_taken_as_resolved": "12%"}, "Young's modulus": {"bar": "missed, with an error in a change of 21% (23% among films), against a bar of 11% and 64% for predicting no change", "least_change_taken_as_resolved": "26%"}, "refractive index": {"bar": "missed, with an error in a change of 4.1% among films, against a bar of 3.5% and 19% for predicting no change", "least_change_taken_as_resolved": "7%"}, "dielectric constant κ": {"bar": "missed, with an error in a change of 37% (45% among films), against a bar of 15% and 90% for predicting no change", "least_change_taken_as_resolved": "57%"}, "Tauc gap": {"bar": "missed, with an error in a change of 23%, against a bar of 9% and 39% for predicting no change", "least_change_taken_as_resolved": "26%"}, "mean bond length": {"bar": "missed, with an error in a change of 2.7% among films, against a bar of 2% and 22% for predicting no change", "least_change_taken_as_resolved": "4%"}, "mean coordination number": {"bar": "missed, with an error in a change of 13% (15% among films), against a bar of 10% and 69% for predicting no change", "least_change_taken_as_resolved": "17%"}}}, "density_g_per_cm3": {"mean": 5.364, "standard_error": 0.038, "cells": 6}, "youngs_modulus_gpa": {"mean": 50.296, "standard_error": 2.616, "cells": 6}, "refractive_index": {"mean": 2.023, "standard_error": 0.012, "cells": 4}, "static_dielectric_constant": {"mean": 15.502, "standard_error": 0.806, "cells": 4}, "tauc_gap_ev": {"mean": 3.703, "standard_error": 0.078, "cells": 4}, "mean_coordination": {"mean": 4.359, "standard_error": 0.033, "cells": 6}, "mean_bond_length_angstrom": {"mean": 2.018, "standard_error": 0.007, "cells": 6}, "formation_energy_ev_per_atom": {"mean": -1.764, "standard_error": 0.012, "cells": 6}, "reuss_lower_bound_on_youngs_modulus_gpa": 45.413, "neighbours": {"Al": {"O": {"number": 4.5, "median_distance_angstrom": 1.797}}, "O": {"Al": {"number": 0.66, "median_distance_angstrom": 1.797}, "Pb": {"number": 0.592, "median_distance_angstrom": 2.566}, "Si": {"number": 0.157, "median_distance_angstrom": 1.63}, "Te": {"number": 1.136, "median_distance_angstrom": 1.916}}, "Pb": {"O": {"number": 6.278, "median_distance_angstrom": 2.566}}, "Si": {"O": {"number": 4.0, "median_distance_angstrom": 1.63}}, "Te": {"O": {"number": 3.741, "median_distance_angstrom": 1.916}}}, "spectrum": {"note": "Near and below the gap it includes the defect states that so fast a quench leaves.", "photon_energy_ev": [2.7, 3.2, 3.7, 4.2, 4.7, 5.2, 5.7, 6.2, 6.7], "epsilon_2": [0.0, 0.0, 0.014, 0.349, 1.248, 2.346, 3.419, 4.26, 4.649]}, "notes_on_the_results": {"remarks": ["HSE06's highest filled and lowest empty levels at Γ, which may be a defect's, lie 3.94, 3.97, 3.87, 3.44 eV apart in the cells. It puts the six levels on each side of the gap 0.84 eV further apart, on average, than r²SCAN does.", "Tauc's line is fitted to the cells' mean r²SCAN spectrum of independent electrons, raised by that much, where α is 30,000 to 200,000 cm⁻¹. α first reaches 10,000 cm⁻¹ at 3.95 eV and 100,000 cm⁻¹ at 4.55 eV.", "The cells' own indices are 2.005, 2.021, 2.006, 2.057, and those cells' mean density is 5.341 g/cm³."]}, "run_times": ["melt and quench on the learned potential PET-MAD-S 1.6 (with VASP's single points, to correct its pressure), 6 runs (98 to 103 atoms): 4,044 to 4,830 s each on 4 vCPUs (Intel Xeon).", "r²SCAN+rVV10 relaxation in VASP, 6 runs (98 to 103 atoms): 475 to 1,929 s each on 16 vCPUs (AMD EPYC, Intel Xeon).", "r²SCAN response to a field in VASP, 4 runs (98 to 103 atoms): 609 to 1,631 s each on 16 vCPUs (AMD EPYC, Intel Xeon).", "r²SCAN response to a field in VASP (again, by damped steps, as the Born charges had missed their sum rule), 3 runs (100 to 103 atoms): 1,778 to 2,559 s each on 16 vCPUs (AMD EPYC, Intel Xeon).", "r²SCAN+rVV10 force constants in VASP, 4 runs (98 to 103 atoms): 415 to 801 s each on 16 vCPUs (AMD EPYC, Intel Xeon).", "r²SCAN+rVV10 elastic constants in VASP, 6 runs (98 to 103 atoms): 687 to 1,783 s each on 16 vCPUs (AMD EPYC).", "HSE06 levels in VASP, 4 runs (98 to 103 atoms): 268 to 315 s each on 16 vCPUs (AMD EPYC, Intel Xeon).", "r²SCAN optical spectrum in VASP, 4 runs (98 to 103 atoms): 657 to 753 s each on 16 vCPUs (AMD EPYC, Intel Xeon)."]}